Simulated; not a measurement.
{"formula": "C18H30O24Zn3", "space_group": "C2", "property": "spin–orbit splittings at the band edges", "method": {"name": "r²SCAN with spin–orbit coupling", "program": "dft", "known_error": "In our tests on 11 semiconductors with no atom heavier than tellurium, r²SCAN's split-off energies were typically 5% under the measured ones (in Carrier and Wei, arXiv:cond-mat/0403409), while its gaps are usually too narrow, and its spin splittings have had only one test against measurement (Sakano et al., arXiv:1205.3005)."}, "notes": ["The bands, and so the gap, were made self-consistent with spin–orbit coupling, with no atom moved.", "Coordinates of k are in the reciprocal axes of the conventional cell.", "The remaining notes are on the crystal's structure and ground state.", "The gap in r²SCAN+rVV10 is typically 20 to 30% too narrow, by our tests."], "values": {"r²SCAN_gap_without_the_coupling_eV": 3.63, "r²SCAN_gap_with_the_coupling_eV": 3.63, "valence_top_at": "near k = (0.33, 0.01, 0.13)", "conduction_bottom_at": "zone-boundary point k = (0, 0, 0.5)", "valence_spin_splitting_meV": 1, "conduction_spin_splitting_meV": 0, "conduction_spin_splitting_coefficient_α_eV_Å": "under 0.05"}, "structure": {"cell": {"a": 17.164, "b": 12.983, "c": 6.333, "beta": 111.43}, "sites": [["Zn", "2a", 0, 0.0062, 0], ["Zn", "4c", 0.2415, 0.2102, 0.7621], ["H", "2a", 0, 0.6061, 0], ["H", "2b", 0, 0.3364, 0.5], ["H", "4c", 0.0625, 0.9334, 0.6847], ["H", "4c", 0.0746, 0.8742, 0.3392], ["H", "4c", 0.0965, 0.046, 0.7221], ["H", "4c", 0.1175, 0.8703, 0.1533], ["H", "4c", 0.1233, 0.1233, 0.4137], ["H", "4c", 0.1299, 0.3194, 0.202], ["H", "4c", 0.1315, 0.6215, 0.698], ["H", "4c", 0.1436, 0.8016, 0.8679], ["H", "4c", 0.177, 0.7697, 0.5302], ["H", "4c", 0.1971, 0.0463, 0.5609], ["H", "4c", 0.2134, 0.88, 1.0397], ["H", "4c", 0.245, 0.0798, 0.0938], ["H", "4c", 0.2232, 0.1877, 0.1752], ["H", "4c", 0.2474, 0.3461, 0.4223], ["C", "2a", 0, 0.1956, 0], ["C", "2a", 0, 0.309, 0], ["C", "2a", 0, 0.5227, 0], ["C", "2b", 0, 0.4197, 0.5], ["C", "2b", 0, 0.634, 0.5], ["C", "2b", 0, 0.7484, 0.5], ["C", "4c", 0.0735, 0.3623, 0.1138], ["C", "4c", 0.0743, 0.4727, 0.6093], ["C", "4c", 0.0741, 0.5799, 0.6098], ["C", "4c", 0.0744, 0.4694, 0.1114], ["C", "4c", 0.1527, 0.4126, 0.7247], ["C", "4c", 0.1556, 0.5246, 0.2278], ["O", "4c", 0.0656, 0.995, 0.7749], ["O", "4c", 0.0603, 0.1462, 0.1413], ["O", "4c", 0.0695, 0.7965, 0.5692], ["O", "4c", 0.0857, 0.9137, 0.2225], ["O", "4c", 0.1497, 0.3175, 0.6816], ["O", "4c", 0.1565, 0.6202, 0.1902], ["O", "4c", 0.1579, 0.1019, 0.5684], ["O", "4c", 0.1751, 0.8183, 0.0262], ["O", "4c", 0.2164, 0.459, 0.8595], ["O", "4c", 0.2178, 0.4736, 0.3552], ["O", "4c", 0.2206, 0.1482, 0.0425], ["O", "4c", 0.2353, 0.7732, 0.5444]], "relaxed_in": "r²SCAN+rVV10", "starting_structure": "a measured one from the Crystallography Open Database"}, "ground_state": {"method": "r²SCAN+rVV10", "program": "dft", "energy_above_hull_meV_per_atom": 89, "magnetic_order": "none"}, "notes_on_the_results": {"notes": ["Without the coupling, neither edge is a threefold level that lies clear of the other bands, so no split-off energy is given.", "Spins at the valence edge: the band's two branches lie within 1 meV of each other. The edge is a valley away from the k-points at which time reversal makes them meet, so it has no linear coefficient.", "Spins at the conduction edge: the band's two branches lie within 1 meV of each other. Near the zone-boundary point k = (0, 0, 0.5) they have no splitting that is linear in k, or one with a coefficient under 0.05 eV Å."]}, "run_times": {"this_property": ["r²SCAN single point, 2 runs (75 atoms): 14 s (18 k-points) and 34 s (72 k-points) on 16 vCPUs (AMD EPYC).", "r²SCAN single point with band energies, 2 runs (75 atoms, 18 k-points): 40 s (bands at 41 k-points) and 50 s (bands at 46 k-points) on 16 vCPUs (AMD EPYC).", "r²SCAN+SOC single point with band energies (75 atoms, 18 k-points, with a search for the band edges over many further k-points): 3.3 min on 16 vCPUs (AMD EPYC).", "Together these used 90 vCPU-minutes."]}}